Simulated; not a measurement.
{"formula": "Mg3B7O13Cl", "space_group": "F-43c", "property": "effective masses", "method": {"name": "r²SCAN without spin–orbit coupling or phonons, as the bare bands' conductivity masses, averaged over each edge's carriers at 300 K", "program": "The DFT code and BoltzTraP2 26.3.1", "known_error": "We have no test on bands as narrow as its holes', whose masses depend strongly on the functional, and whose real carriers often hop as small polarons, while in our tests the electrons' masses of 12 semiconductors were 8% off HSE06's."}, "notes": ["The distance to the next band is the least at one k-point, among the states within 0.1 eV of the edge.", "The remaining notes are on the crystal's structure and ground state.", "A real form can lie above another if it is made at high pressure or temperature. DFT can also misrank two forms, as r²SCAN puts rutile above anatase, and hcp Co above bcc.", "The gap in r²SCAN is typically 20 to 30% too narrow, by our tests."], "values": {"electron_mass_mₑ": 0.61, "electron_density_of_states_mass_mₑ": 0.6, "effective_density_of_conduction_states_at_300_K_per_cm3": 1.2e+19, "conduction_bottom_at": "Γ", "distance_to_the_next_conduction_band_eV": 1.33, "hole_mass_mₑ": 11, "hole_density_of_states_mass_mₑ": 17, "effective_density_of_valence_states_at_300_K_per_cm3": 1.8e+21, "valence_top_at": "Γ", "distance_to_the_next_valence_band_eV": 0.0}, "structure": {"cell": {"a": 12.051}, "sites": [["Mg", "24c", 0, 0.25, 0.25], ["B", "24d", 0.25, 0, 0], ["B", "32e", 0.0804, 0.0804, 0.0804], ["O", "8a", 0, 0, 0], ["O", "96h", 0.0199, 0.098, 0.1808], ["Cl", "8b", 0.25, 0.25, 0.25]], "relaxed_in": "r²SCAN", "starting_structure": "a measured one from the Crystallography Open Database"}, "ground_state": {"method": "r²SCAN", "program": "dft", "energy_above_hull_meV_per_atom": 8, "magnetic_order": "none"}, "notes_on_the_results": {"notes": ["The remaining notes are on the crystal's structure and ground state.", "The crystal lies 8 meV per atom above another structure of this formula, one from the Materials Project in space group Pca2_1."]}, "run_times": {"this_property": ["r²SCAN single point with band energies, 5 runs (48 atoms, 3×3×3 k-mesh): from 10 s (bands at 10 k-points) to 1.9 min (bands at 320 k-points) on 16 vCPUs (AMD EPYC), summing to 4.4 min.", "r²SCAN single point with band energies (48 atoms, 3×3×3 k-mesh, bands at 1 k-point): 21 s on 4 vCPUs (AMD EPYC).", "BoltzTraP2, band interpolation and Boltzmann transport (48 atoms, 13 bands, 69 irreducible k-points): 5 s on 4 vCPUs (AMD EPYC).", "Together these used 72 vCPU-minutes."]}}